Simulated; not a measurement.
{"formula": "Cs2PdSe8", "space_group": "I4_1/acd", "property": "the band gap in LAK, TASK, mTASK or HLE17, semilocal stand-ins for a hybrid", "method": {"name": "a meta-GGA made for gaps, starting from the crystal as relaxed in r²SCAN+rVV10", "program": "VASP 6.6.1", "settings": {"functional": "mTASK"}, "run_in": "mTASK", "in_general": "Each meta-GGA is self-consistent on the ground state's structure and magnetic order, without spin–orbit coupling. Against measured gaps, our mean signed errors for s–p semiconductors and for insulators over 4.5 eV were: TASK +0.1 and −0.5 eV, mTASK +0.4 and +0.5, LAK −0.2 and −2.4, HLE17 −0.3 and −1.7, and r²SCAN −0.6 and −2.5. All were low for oxides with empty d shells, and TASK averaged −0.7 in oxides and fluorides. VASP gives the levels, and our own scripts find the band edges. Any check in GPAW calls Libxc through a wrapper of our own for LAK and HLE17, and makes some of its PAW files afresh."}, "values": {"band_gap_in_mTASK_in_eV": 1.99, "excess_of_the_least_direct_gap_over_the_band_gap_in_mTASK_in_eV": 0}, "structure": {"origin_choice": 2, "cell": {"a": 15.015, "c": 12.819}, "sites": [["Cs", "16f", 0.1164, 0.3664, 0.125], ["Pd", "8a", 0, 0.25, 0.375], ["Se", "32g", 0.0295, 0.0902, 0.8856], ["Se", "32g", 0.0953, 0.0031, 0.343]], "relaxed_in": "r²SCAN+rVV10", "starting_structure": "a calculated one from the Materials Project"}, "notes_on_the_results": {"notes": ["Band gap in mTASK, by VASP, on the structure that r²SCAN+rVV10 gave: 1.99 eV, direct, at a point near k = (1, 0, 0.07). Here k is in the reciprocal axes of the conventional cell.", "Band gap in r²SCAN+rVV10 itself, by our DFT code in the ground state: 1.37 eV, direct, at a point near k = (1, 0, 0.07)."]}, "run_times": {"this_calculation": ["VASP, mTASK ground state and band-edge search (44 atoms, 2×2×2 k-mesh): 90 min on 16 vCPUs (AMD EPYC)."]}}